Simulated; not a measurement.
{"what": "The passage of one Ar atom from the gas through graphene with a six-atom hole (one ring) whose 6 rim atoms are replaced by O.", "series": ["Gases through graphene with a six-atom hole (one ring) whose 6 rim atoms are replaced by O (the gas changes)", "Ar through openings in graphene (the opening changes)"], "method": "Plane-wave PAW DFT in VASP 6.6.1, with Gaussian smearing of 0.05 eV, and a correction of the energy for the cell's dipole. Structures, and every value that names no other method, are from r²SCAN+rVV10 on a shifted 2×2 k-mesh, at its own lattice constant. Structures, paths and vibrations are on quicker settings (450 eV, coarser grids and softer datasets), and the values under energies are single points at 500 eV. At each minimum and top the next lower total moment was tried too. So was the next higher, if the free guest and the empty sheet have that much, if moments were opposed, or if the gap for turning a spin was under 1.2 eV. Where a low-lying state had two or more unpaired electrons on separate atoms, one start with those opposed was tried as well. The values of HSE06+D3(BJ), rev-vdW-DF2, RPBE+D3(0) are single points at those structures, from r²SCAN+rVV10's lowest spin state and any of another total within 0.4 eV, and not their own minima or saddles. D3 is added by the library dftd3, with no three-body term. Each value under energies includes the change that r²SCAN+rVV10 gave on a shifted 4×4 k-mesh. The periodic cell is neutral, with one guest, and the sheet free-standing, with no substrate or field. Spin is collinear, with no spin–orbit coupling. Energies are static, with no zero-point or thermal terms, except where they say so.", "search": "The learned potential PET-MAD-S 1.6 proposed the structures. It relaxed the gas from 36 random places and turns within the sheet, each at a fixed height and within 3.0 Å of the defect's middle, and from ten above it. From 1 of the lowest of those in which the gas and the sheet stayed whole, it pulled the gas out to both sides, which gave 1 whole way through. r²SCAN+rVV10 followed the lowest from end to end, by our own optimiser: each image was relaxed across the path, with a spring to its proposed place, and the saddles of any highest humps were then converged with no spring. A saddle's order was tested only in the gas's own vibrations. Minima were relaxed in r²SCAN+rVV10 with every atom free and the cell fixed. No way was tried on which the gas comes out in pieces or changes atoms with the sheet, and reactions weren't searched for, so a lower route or minimum may exist.", "lab_check": "This kind missed four of its five marks against measurements, in r²SCAN+rVV10, one of them only for want of two rates. The barriers out of bilayer silica's cage for Ar, Kr and Xe are 1% under, 11% over and 22% over those that we infer from release temperatures on Ru (Zhong et al., Adv. Funct. Mater. 29, 1806583), so their rise from Ar to Xe is 57% too steep. Ten wells on graphene are 19% deeper in all than values scaled from graphite's, and neon's twice as deep. Three wells' heights are within 4%. Of twelve measured limits on rates through perfect sheets, ten are met, and for two we have no rate. We found no measured barrier for a known vacancy, boundary or hole, so those are unchecked.", "known_errors": "The search can miss a lower path or minimum. Eight random cases were searched again, harder and from another seed: seven gave the same within 2 meV, and one a top 16% higher. In cells 1.8 times as large, three cases on graphene and h-BN had tops and wells within 7%. The other functionals are at the main one's lattice constant, so part of their spread is strain. In graphene and h-BN, RPBE gains about 0.8 eV for each Å by which the sheet's bonds lengthen in all, which can be most of a low barrier, and rev-vdW-DF2 a third of that. On the chalcogenides that turns the relaxations' noise into up to 0.01 eV, or all of helium's well. ", "definitions": "Energies count from the free, relaxed gas and the empty sheet, unless they say otherwise. The path runs from above the sheet to below it. A height is that of the gas's centre of mass over the sheet's middle plane, as that lies about the opening. A well is a minimum in which the gas is whole, and none of its atoms lies within 1.2 times their covalent radii's sum of one of the sheet's. A minimum that fails that test counts as bonded, but for a noble gas's. The energy that is simply called the well's is that of the lowest before the path's first hump, or where the faces are alike, of any deeper one after its last, whose mirror image would come first. One within the opening is any between the first and last humps, and can lie outside the sheet. The contacts are the shortest, and the tightest for the atoms' covalent radii, and needn't be whole shells. An element's widening is the mean move, away from the gas and within the sheet's plane, of its atom that is nearest to the gas and any up to 0.3 Å further.", "empty_sheet": {"cell": "C60O6", "lattice_constant_A": 2.456, "faces_are_alike": true, "widest_straight_channel_radius_to_the_nuclei_A": 2.82, "buckling_A": 0.0, "cell_moment_muB": 0, "about": "It was relaxed from the lowest form that an earlier search, in our DFT code, had found from starts near the plain cut. One whose atoms have hopped to other sites could be lower.", "largest_move_as_the_opening_relaxed_A": 0.04}, "free_gas": {"moment_muB": 0}, "energies": {"top_over_the_free_gas_eV": {"r²SCAN+rVV10": 0.33, "HSE06+D3(BJ)": 0.37, "rev-vdW-DF2": 0.41, "RPBE+D3(0)": 0.58}, "well_over_the_free_gas_eV": {"r²SCAN+rVV10": -0.124, "HSE06+D3(BJ)": -0.109, "rev-vdW-DF2": -0.112, "RPBE+D3(0)": -0.094}, "top_over_the_well_eV": {"r²SCAN+rVV10": 0.45, "HSE06+D3(BJ)": 0.48, "rev-vdW-DF2": 0.52, "RPBE+D3(0)": 0.67}}, "agreement": {"top_over_the_free_gas": "The 4 functionals span 0.25 eV (76% of r²SCAN+rVV10's value), and agree on the sign.", "well_over_the_free_gas": "The 4 functionals span 0.030 eV (24% of r²SCAN+rVV10's value), and agree on the sign.", "note": "At the top the sheet's bonds are 0.11 Å shorter in all than when it is empty. By a fit across our cases, that alone raises RPBE+D3(0)'s value by about 0.1 eV, as the sheet isn't at its own lattice constant, so the spread here isn't that of the fully relaxed methods."}, "the_gas's_vibrations_per_cm": {"about": "Harmonic, with the sheet held still, and negative where imaginary. Those under about 100 are within the noise.", "at_the_top": [165, 179], "along_the_path": -66}, "what_zero_point_energy_would_add_to_the_top_eV": 0.021, "rates": {"about": "Passages a second through one opening, from the gas at 1 bar, by harmonic transition-state theory with no tunnelling: the prefactor times exp(−top/kT). The prefactor has the ideal gas's free energy, and its vibrations and zero-point energy, free and at the top, with the sheet held still and soft or imaginary modes taken as at least 50 cm⁻¹. It counts one saddle, however many alike there are, and assumes that the opening is empty, so it's rough, by a factor of ten or more. A method whose rate would exceed that at which the gas arrives at the channel is left out.", "at_25_C": {"the_gas's_entropy_J_per_mol_K": 155, "log10_of_arrivals_per_s": 8.8, "log10_of_the_prefactor_per_s": 5.9, "log10_of_the_rate_per_s": {"r²SCAN+rVV10": 0.4, "HSE06+D3(BJ)": -0.3, "rev-vdW-DF2": -1.0, "RPBE+D3(0)": -3.9}, "spread_in_decades": 4.2}, "at_400_C": {"the_gas's_entropy_J_per_mol_K": 172, "log10_of_arrivals_per_s": 8.6, "log10_of_the_prefactor_per_s": 6.1, "log10_of_the_rate_per_s": {"r²SCAN+rVV10": 3.7, "HSE06+D3(BJ)": 3.4, "rev-vdW-DF2": 3.1, "RPBE+D3(0)": 1.8}, "spread_in_decades": 1.9}}, "well_before_the_top": {"height_A": 1.99, "from_the_axis_A": 0.02, "closest_contacts_A": ["Ar to O 3.44", "Ar to O 3.44", "Ar to O 3.45", "Ar to O 3.46", "Ar to O 3.47", "Ar to O 3.47"], "bader_charge_e": 0.0, "largest_move_of_a_sheet_atom_A": 0.01, "cell_moment_muB": 0}, "top_of_the_path": {"height_A": 0.0, "from_the_axis_A": 0.0, "closest_contacts_A": ["Ar to O 2.84", "Ar to O 2.84", "Ar to O 2.84", "Ar to O 2.84", "Ar to O 2.84", "Ar to O 2.84"], "bader_charge_e": 0.0, "widening_A": {"O": 0.02}, "largest_move_of_a_sheet_atom_A": 0.02, "cell_moment_muB": 0, "energy_of_deforming_the_sheet_alone_eV": 0.01}, "path": {"about": "In r²SCAN+rVV10 on the quicker settings and the coarser mesh, with the smearing's entropy. Here energies count from the first image, in which the gas is already near the sheet, at about -0.07 eV from the free gas. The images include the saddles that were climbed. The others are only roughly relaxed, on springs, and can lie a few per cent over those. Of two humps that mirror each other only one was climbed.", "images_height_A": [3.0, 2.45, 1.91, 1.36, 0.82, 0.0, -0.82, -1.36, -1.91, -2.45, -3.0], "images_eV": [0.0, -0.03, -0.05, 0.02, 0.19, 0.41, 0.19, 0.02, -0.05, -0.03, 0.0], "saddles": [{"height_A": 0.0, "eV": 0.41}]}, "structures": {"about": "Cartesian positions in Å, from r²SCAN+rVV10, of the guest and then of 24 of the sheet's atoms about its way.", "cell": [[14.737, 0.0, 0.0], [-7.368, 12.762, 0.0], [0.0, 0.0, 14.0]], "empty": ["C -1.21 3.51 0.00", "O 0.00 2.82 0.00", "C 2.43 -2.81 0.00", "C 3.66 -3.53 0.00", "O 2.45 -1.41 0.00", "O 2.45 1.41 0.00", "C 3.65 0.70 0.00", "C 1.21 3.51 0.00", "C 2.43 2.81 0.00", "C 1.23 4.94 0.00", "C 3.65 -0.70 0.00", "C 4.89 -1.40 0.00", "C 3.66 3.53 0.00", "C -3.66 -3.53 0.00", "C -3.65 0.70 0.00", "C -1.23 -4.94 0.00", "C -2.43 -2.81 0.00", "C -1.21 -3.51 0.00", "C -3.65 -0.70 0.00", "O -2.45 -1.41 0.00", "O -2.45 1.41 0.00", "C -2.43 2.81 0.00", "O 0.00 -2.82 0.00", "C 1.21 -3.51 0.00"], "well_before_the_top": ["Ar -0.01 -0.02 1.99", "C -1.21 3.51 0.00", "O 0.00 2.82 0.00", "C 2.43 -2.81 0.00", "C 3.66 -3.53 0.00", "O 2.45 -1.41 -0.01", "O 2.45 1.41 0.00", "C 3.65 0.70 0.00", "C 1.21 3.51 0.00", "C 2.43 2.81 0.00", "C 1.23 4.94 0.00", "C 3.65 -0.70 0.00", "C 4.89 -1.40 0.00", "C 3.66 3.53 0.00", "C -3.66 -3.53 0.00", "C -3.65 0.70 0.00", "C -1.23 -4.94 0.00", "C -2.43 -2.81 0.00", "C -1.21 -3.51 0.00", "C -3.65 -0.70 0.00", "O -2.45 -1.41 -0.01", "O -2.45 1.41 0.00", "C -2.43 2.81 0.00", "O 0.00 -2.82 -0.01", "C 1.21 -3.51 0.00"], "top_of_the_path": ["Ar 0.00 0.00 0.00", "C -1.22 3.52 0.00", "O 0.00 2.84 0.00", "C 2.44 -2.81 0.00", "C 3.66 -3.54 0.00", "O 2.46 -1.42 0.00", "O 2.46 1.42 0.00", "C 3.65 0.70 0.00", "C 1.22 3.52 0.00", "C 2.44 2.81 0.00", "C 1.23 4.94 0.00", "C 3.65 -0.70 0.00", "C 4.89 -1.40 0.00", "C 3.66 3.54 0.00", "C -3.66 -3.54 0.00", "C -3.65 0.70 0.00", "C -1.23 -4.94 0.00", "C -2.44 -2.81 0.00", "C -1.22 -3.52 0.00", "C -3.65 -0.70 0.00", "O -2.46 -1.42 0.00", "O -2.46 1.42 0.00", "C -2.44 2.81 0.00", "O 0.00 -2.84 0.00", "C 1.22 -3.52 0.00"]}, "run_times": ["r²SCAN+rVV10 relaxations of the perfect sheet's unit in VASP, at eight lattice constants (2 atoms): 292 s on 8 vCPUs (AMD EPYC).", "r²SCAN+rVV10 relaxation in VASP, with any trials of other spin states, 5 runs (66 to 67 atoms): 430 to 1,261 s each on 16 vCPUs (AMD EPYC, Intel Xeon).", "a search for resting places and paths, by the learned potential PET-MAD-S 1.6 (67 atoms): 166 s on 8 vCPUs (AMD EPYC).", "r²SCAN+rVV10 relaxation of one image across its path, in VASP, 12 runs (67 atoms): 264 to 472 s each on 16 vCPUs (AMD EPYC).", "r²SCAN+rVV10 search for a saddle in VASP, with the guest's vibrations and any trials of other spin states there (67 atoms): 2,223 s on 16 vCPUs (AMD EPYC).", "single points in VASP, with any trials of other spin states, by r²SCAN+rVV10, rev-vdW-DF2, RPBE+D3(0), 3 runs (66 to 67 atoms): 2,584 to 2,959 s each on 16 vCPUs (AMD EPYC).", "single points in VASP, with any trials of other spin states, by r²SCAN+rVV10, HSE06+D3(BJ), 3 runs (66 to 67 atoms): 1,443 to 1,657 s each on 32 vCPUs (AMD EPYC, Intel Xeon).", "single points in VASP, with any trials of other spin states, by r²SCAN+rVV10 (66 atoms): 437 s on 16 vCPUs (AMD EPYC).", "single points in VASP, with any trials of other spin states, by r²SCAN+rVV10, rev-vdW-DF2, RPBE+D3(0) (1 atoms): 249 s on 8 vCPUs (AMD EPYC).", "single points in VASP, with any trials of other spin states, by r²SCAN+rVV10, HSE06+D3(BJ) (1 atoms): 208 s on 8 vCPUs (AMD EPYC).", "single points in VASP, with any trials of other spin states, by r²SCAN+rVV10 (1 atoms): 88 s on 8 vCPUs (AMD EPYC)."]}